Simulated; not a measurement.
{"material": "amorphous Ge₃₃In₁₁Te₅₆", "family": "infrared chalcogenide glasses", "design": {"base": "Te", "second": "In", "second_percent": 11, "third": "Ge", "third_percent": 33, "fourth": null, "fourth_percent": 0}, "nominal_atomic_percent": {"Ge": 33.0, "In": 11.0, "Te": 56.0}, "method": "A learned potential (a NEP) cooled 6 melts of about 100 atoms (starting temperature 1200 K) at 0.7 to 6.3 K/ps, under 0.3 GPa, and another, PET-MAD, annealed them. r²SCAN+rVV10 then relaxed each glass's atoms and volume at 0 K. The melts were cooled under a load, which was chosen to bring six trial glasses near their measured densities. So fast a quench leaves more disorder than a real glass has, and the composition may really crystallise or unmix. The cells were relaxed in r²SCAN+rVV10 at one k-point, without spin, first by VASP and then more tightly by our DFT code, which moved a cell's atoms by up to 1.10 Å. The density, the neighbours, the spectrum and HSE06's levels are our DFT code's, of the cells as it left them. The moduli, the formation energy and any dielectric constant are VASP's, of the cells as VASP had left them. A cell counts as relaxed if no force is over 0.15 eV/Å. A learned potential proposes how the ions follow a strain or a field, and directions in which it slides are pinned. That can leave one cell's modulus a fifth too high. The moduli are Voigt's averages, an upper bound. Neighbours are counted within 0.4 Å of the sum of their covalent radii but not across four-membered rings, and their means are over the atoms. The mean bond length averages each kind of bond's median. The formation energy is from the elements' crystals and molecules, whose runs had their own cutoff and k-meshes, with no correction. The electrons' responses are plain r²SCAN's. The spectrum is our DFT code's, of independent electrons on a 2×2×2 mesh, with the empty bands raised by HSE06's shift. Tauc's line is fitted where α is 100,000 to 400,000 per cm. The index is at 1550 nm, from that spectrum alone. The index leaves out the defects' absorption, below the Tauc gap or under 0.25 eV in r²SCAN. A nearly gapless cell's index can be a fifth from the others'. In plain r²SCAN the mean gap of the cells is 0.46 eV at Γ, but 0.20 eV on the spectrum's mesh, so a gap at Γ can overstate a cell's band gap.", "check_against_measurements": {"summary": "Against measurements on chalcogenide films and glasses, this method's mean error, and its root-mean-square error in a change, were: density 3% low and 4% (32 cases, and 1 with no value); Young's modulus 14% low and 20% (32 cases); index 7% high and 11% (18 cases); dielectric constant κ 4% high and 24% (8 cases, and 2 with no value); Tauc gap 22% low and 29% (27 cases). Over amorphous materials of all sorts, they were 1% high and 2% for 50 bond lengths, and 1% high and 13% for 53 coordination numbers. Between like materials the Tauc gap did no better than predicting no change. There were too few cases to judge dielectric constant κ. No formation energy or thermal conductivity was compared. The check didn't have our DFT code's relaxation, spectra and levels, so the errors with those are untested.", "properties": {"density": {"bar": "met", "least_change_taken_as_resolved": "10%"}, "Young's modulus": {"bar": "missed, with an error in a change of 20%, against a bar of 13% and 44% for predicting no change", "least_change_taken_as_resolved": "22%"}, "refractive index": {"bar": "missed, with an error in a change of 11%, against a bar of 3.5% and 22% for predicting no change", "least_change_taken_as_resolved": "13%"}, "mean bond length": {"bar": "missed, with an error in a change of 2.7% among films, against a bar of 2% and 22% for predicting no change", "least_change_taken_as_resolved": "4%"}, "mean coordination number": {"bar": "missed, with an error in a change of 13% (15% among films), against a bar of 10% and 69% for predicting no change", "least_change_taken_as_resolved": "17%"}}, "failed": {"Tauc gap, between like materials": "an error in a change of 29%, against a bar of 9% and 24% for predicting no change"}}, "density_g_per_cm3": {"mean": 5.623, "standard_error": 0.037, "cells": 6}, "youngs_modulus_gpa": null, "refractive_index": null, "static_dielectric_constant": {"mean": 25.366, "standard_error": 0.787, "cells": 2}, "tauc_gap_ev": {"mean": 0.456, "standard_error": 0.101, "cells": 6}, "mean_coordination": {"mean": 3.062, "standard_error": 0.016, "cells": 6}, "mean_bond_length_angstrom": {"mean": 2.757, "standard_error": 0.01, "cells": 6}, "formation_energy_ev_per_atom": {"mean": -0.042, "standard_error": 0.003, "cells": 6}, "reuss_lower_bound_on_youngs_modulus_gpa": null, "neighbours": {"Ge": {"Ge": {"number": 0.558, "median_distance_angstrom": 2.55}, "In": {"number": 0.051, "median_distance_angstrom": 2.731}, "Te": {"number": 2.848, "median_distance_angstrom": 2.717}}, "In": {"Ge": {"number": 0.152, "median_distance_angstrom": 2.731}, "Te": {"number": 4.061, "median_distance_angstrom": 2.873}}, "Te": {"Ge": {"number": 1.68, "median_distance_angstrom": 2.717}, "In": {"number": 0.802, "median_distance_angstrom": 2.873}, "Te": {"number": 0.12, "median_distance_angstrom": 2.913}}}, "spectrum": {"note": "Near and below the gap it includes the defect states that so fast a quench leaves. There one cell's transition can dominate, and so coarse a mesh can exaggerate it. Points that those lowest transitions dominate are left out.", "photon_energy_ev": [1.0, 1.5, 2.0, 2.5, 3.0, 3.5], "epsilon_2": [7.681, 10.534, 12.82, 14.185, 15.511, 15.492]}, "each_cells_hse06_gap_between_levels_at_gamma_ev": [0.388, 0.798, 0.583, 0.785, 0.621, 0.731], "hse06_shift_of_the_spectrum_ev": 0.259, "each_cells_refractive_index": null, "notes_on_the_results": {"why_null": "Values of youngs_modulus_gpa, reuss_lower_bound_on_youngs_modulus_gpa, refractive_index and each_cells_refractive_index that aren't known to be sound are left out.", "remarks": ["5 of the 6 melts showed Bragg peaks at first, and ended amorphous only when cooled again, faster.", "Cell 1 gave no response to a field. As VASP had left it, its gap in r²SCAN is under 0.25 eV, which is too narrow for a finite field.", "Cell 3 gave no response to a field. As VASP had left it, its gap in r²SCAN is under 0.25 eV, which is too narrow for a finite field.", "HSE06's highest filled and lowest empty levels at Γ may be a defect's.", "HSE06's shift is how much further apart it puts the six levels on each side of the gap, on average, than r²SCAN does.", "Tauc's line is fitted to the cells' mean r²SCAN spectrum of independent electrons, raised by HSE06's shift, where α is 100,000 to 400,000 cm⁻¹.", "The cells that have a spectrum have a mean density of 5.623 g/cm³."]}, "run_times": ["melt and quench on a learned NEP in LAMMPS, and an anneal on PET-MAD-S 1.6, 6 runs (96 to 103 atoms): 683 to 1,848 s each on 4 vCPUs (AMD EPYC).", "r²SCAN+rVV10 relaxation in our DFT code, 6 runs (96 to 103 atoms): 104 to 230 s each on 8 vCPUs (AMD EPYC, Intel Xeon).", "r²SCAN optical spectrum and HSE06 levels in our DFT code, 6 runs (96 to 103 atoms): 108 to 215 s each on 16 vCPUs (AMD EPYC, Intel Xeon)."]}